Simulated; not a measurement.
{"formula": "CaZn2GaAl", "space_group": "I-4m2", "property": "electric field gradients and quadrupole couplings", "method": {"name": "r²SCAN", "program": "dft", "known_error": "In our tests on 74 crystals, 83 quadrupole couplings of various elements lay typically 10% from the measured ones, and within 25% four times in five, though small ones can be far off."}, "notes": ["The gradients are for atoms at rest. Vzz is the tensor's principal value of largest size. A coupling is the size of eQVzz/h, for the isotope's tabulated quadrupole moment Q (Stone, IAEA, INDC(NDS)-0833, 2021)."], "caution": "Some of these results are doubtful; see the notes after them.", "values": {"sites": {"Ca": {"Vzz_1e21_V_per_m2": 1.37, "asymmetry": 0.0, "isotope": "43Ca", "quadrupole_coupling_size_MHz": 1.35, "highest_NQR_line_MHz": 0.29}, "Zn": {"Vzz_1e21_V_per_m2": -3.1, "asymmetry": 0.27, "isotope": "67Zn", "quadrupole_coupling_size_MHz": 9.15, "highest_NQR_line_MHz": 2.71}, "Ga": {"Vzz_1e21_V_per_m2": -2.57, "asymmetry": 0.0, "isotope": "69Ga", "quadrupole_coupling_size_MHz": 10.6, "highest_NQR_line_MHz": 5.32}, "Al": {"Vzz_1e21_V_per_m2": -1.63, "asymmetry": 0.0, "Vzz_axis": "along c", "isotope": "27Al", "quadrupole_coupling_size_MHz": 5.78, "highest_NQR_line_MHz": 1.74}}}, "structure": {"cell": {"a": 4.082, "c": 11.265}, "sites": [["Ca", "2a", 0, 0, 0], ["Zn", "4e", 0, 0, 0.3911], ["Ga", "2c", 0, 0.5, 0.25], ["Al", "2d", 0, 0.5, 0.75]], "relaxed_in": "r²SCAN", "starting_structure": "a calculated one from the Open Quantum Materials Database"}, "ground_state": {"method": "r²SCAN", "program": "dft", "energy_above_hull_meV_per_atom": 25, "magnetic_order": "none"}, "notes_on_the_results": {"notes": ["By Löwdin's projections, Al's p orbital along the axis of Vzz holds 1.08 electrons, and the two across it 0.77 each on average. These counts move charge from anions to cations, so they compare only between sites with like neighbours, and to about 0.03 electron. In our tests such counts followed large changes of a gradient, but not always those of about 10%.", "At Ca, Zn and Ga, a coarser mesh of k-points may change the gradient by up to a quarter, or by 0.04 × 10²¹ V/m² where it is small.", "The remaining notes are on the crystal's structure and ground state.", "Another structure of this formula, one from Alexandria in space group Imm2, lies 18 meV per atom below the crystal."]}, "run_times": {"this_property": ["r²SCAN single point with electric field gradients, 2 runs (5 atoms): 27 s (2,048 k-points) and 44 s (4,000 k-points) on 4 vCPUs (Intel Xeon).", "r²SCAN single point (5 atoms, 864 k-points): 13 s on 4 vCPUs (AMD EPYC).", "Together these used 5.6 vCPU-minutes."]}}